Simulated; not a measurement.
{"title": "On α-AlF₃(01-12) at its sixfold site, one Al atom takes 1 SCH₃ in exchange for the surface's halide", "sort": "ligand exchange", "process": "A model of a step in thermal atomic layer etching. Materials and reagents are varied systematically, so this pair needn't be a known or workable etch.", "surface": "α-AlF₃(01-12) at its sixfold site. The reacting atom is one of the top Al atoms, chosen for its bonds to F. It starts with 6 F as neighbours, of which 1 F is terminal.", "notation": "Each energy is that of its equation's right side less the left, so it's negative where energy is released. What isn't in square brackets is a gas.", "series": [{"series": "On fluorides and fluorinated surfaces, a metal atom takes 1 SCH₃ in exchange for the surface's halide", "what_changes": "the surface", "here": "α-AlF₃(01-12) at its sixfold site"}, {"series": "On surfaces of AlF₃, a metal atom takes 1 SCH₃ in exchange for the surface's halide", "what_changes": "the face or the site", "here": "α-AlF₃(01-12) at its sixfold site"}, {"series": "On α-AlF₃(01-12) at its sixfold site, one Al atom takes 1 of an anionic ligand in exchange for the surface's halide", "what_changes": "the ligand", "here": "SCH₃"}, {"series": "On α-AlF₃(01-12) at its sixfold site, one Al atom takes one SCH₃ after another", "what_changes": "their number", "here": 1}], "method": {"slab": "The slab was cut from the crystal, at r²SCAN+rVV10's lattice, as a stoichiometric and nonpolar one whose ending the learned potential PET-MAD chose. Both its sides were relaxed in r²SCAN+rVV10 before its lowest atoms were held. For this record DFT relaxed all but the 56 held atoms of the slab's 192 (Al₄₈F₁₄₄), in a periodic cell of 13.87 by 13.87 Å at 88° (1.92 nm²) that is 30 Å high.", "dft": "Plane-wave PAW DFT in our DFT code, with a cutoff of 570 eV (around which the plane waves fade out), the Γ point alone, Gaussian smearing of 0.02 eV and a dipole correction. Each gas is one molecule in a box, at the same cutoff. Structures were converged on r²SCAN+rVV10's own forces, to 0.03 eV/Å unless a doubt says otherwise, by our optimiser, in which a learned potential only chooses the next point. Each energy is then a single point with a search for lower electronic states, magnetic ones included. The values in HSE06-D3(BJ), rev-vdW-DF2, RPBE and ωB97M-V are such single points on r²SCAN+rVV10's structures, and not those methods' own minima or saddles. RPBE has no dispersion term, so can put a state that dispersion binds, as it does a large adsorbed molecule, far too high.", "search": "Each changed surface was searched with the potential PET-MAD-S 1.6, learned from r²SCAN without spin, with D3(BJ) added, in 144 to 480 relaxations from random starts, short hot dynamics, ligands placed anew and hops of anions. Only forms in which every ligand is whole and bonded to the reacting atom, and no other metal atom has moved by over 1.6 Å, were counted. Those counts include a deeper search, from new starts and with more moves of anions, for the surface without its Al atom and 3 F. For the surface without its Al atom and 3 F, with its other metal atoms free to change sites, DFT also relaxed a form that was found from another start. The vacancy was also searched without the limit on moves. More starts were then made from these states' forms and their relatives' (with other ligands, or more or fewer, on this slab or a like one), and most were first relaxed and ranked with a second learned potential. Such a start led DFT to the given form of [the surface without its Al atom and 3 F, with its other metal atoms free to change sites]. This record's counts and times leave out that ranking, and the starts that weren't kept. Molecules' shapes and spins were searched with the learned potential OrbMol-v2. DFT relaxed the lowest one or few of each, and its own lowest is given. A lower form may exist.", "crystal": "The bulk crystal is AlF₃ in the space group R-3c, relaxed in r²SCAN+rVV10, with a 5×5×5 mesh of k-points."}, "known_errors": ["This sort missed our check against the temperatures at which chlorosilanes and TiCl₄ begin to etch fluoride powders, which tests only an order. Over 17 cases, the energy of an atom's whole removal from one flat face in r²SCAN+rVV10 put 28 of 38 like pairs (74%) in the measured order, where the mark was 75% and chance gives 50%. Those cases rest on seven slabs, and no other ligand or sort of surface was tested.", "A search with twice the effort and another seed led DFT to a form of one of the changed surfaces over 0.1 eV lower in 11 of 46 repeated cases (by up to 1.33 eV). Those repeats were made without any deeper search. On halides, slabs with 1.5 to 2.1 times the atoms changed 12 cases' energies by 0.076 eV on average (2.1% of their mean size), and by at most 0.22. VASP, on the same structures and where it found the same total moments, changed 26 cases' energies by 0.035 eV on average (1.3% of their mean size), and by at most 0.18. A finer k-mesh changed 24 cases' energies by 0.007 eV on average (0.2% of their mean size), and by at most 0.08.", "With two or more ligands on the atom, one search alone can miss a far lower form. ", "Molecules and crystals passed our check of the changes between like cases, against measured or tabulated enthalpies, which include the vibrations that these energies lack. r²SCAN+rVV10's mean errors, with their shares of the enthalpies' mean size, were 0.17 eV (5%) for 19 sublimations of halides, 0.10 eV (9%) for 13 gaseous dimers and adducts, 0.31 eV (33%) for 9 gas reactions that each exchange two to four F for Cl (half of it from InF₃ alone) and 0.33 eV (35%) for 4 reactions that form gaseous acetylacetonates. In the first two groups its values mostly lie above the enthalpies. On r²SCAN+rVV10's structures the four shares were 4, 8, 50 and 52% in HSE06-D3(BJ); 11, 10, 39 and 46% in rev-vdW-DF2; 43, 42, 41 and 53% in RPBE; 4, 5, 35 and 24% in ωB97M-V.", "Energies are electronic ones, extrapolated to no smearing, with no zero-point, thermal or entropy terms and no spin–orbit coupling. They hold for this slab and coverage, and the slab's size wasn't varied for this case.", "These are differences between minima. No barrier was calculated, nor any decomposition of the ligands, and each gas is the one written molecule, though some would condense or form larger ones."], "values": [{"quantity": "energy to take up the last ligand from its acid", "definition": "[the starting surface] + CH₃SH → [the surface with 1 SCH₃ on its Al atom and 1 F fewer] + HF", "eV": {"r²SCAN+rVV10": 0.79, "HSE06-D3(BJ)": 0.67, "rev-vdW-DF2": 0.74, "RPBE": 1.1, "ωB97M-V": 0.77}, "agreement": "The 4 methods with dispersion agree on the sign, and span 0.12 eV, or 15% of r²SCAN+rVV10's value. RPBE, without dispersion, has the same sign as r²SCAN+rVV10."}, {"quantity": "energy for the atom to leave with its ligands", "definition": "[the surface with 1 SCH₃ on its Al atom and 1 F fewer] → [the surface without its Al atom and 3 F] + AlF₂(SCH₃)", "eV": {"r²SCAN+rVV10": 5.69, "HSE06-D3(BJ)": 5.27, "rev-vdW-DF2": 4.78, "RPBE": 2.9, "ωB97M-V": 5.49}, "agreement": "The 4 methods with dispersion agree on the sign, and span 0.91 eV, or 16% of r²SCAN+rVV10's value. RPBE, without dispersion, has the same sign as r²SCAN+rVV10."}, {"quantity": "energy for the atom to leave as its plain halide", "definition": "[the starting surface] → [the surface without its Al atom and 3 F] + AlF₃", "eV": {"r²SCAN+rVV10": 5.76, "HSE06-D3(BJ)": 5.3, "rev-vdW-DF2": 4.82, "RPBE": 3.32, "ωB97M-V": 5.52}, "agreement": "The 4 methods with dispersion agree on the sign, and span 0.94 eV, or 16% of r²SCAN+rVV10's value. RPBE, without dispersion, has the same sign as r²SCAN+rVV10."}, {"quantity": "energy of the whole removal from this site", "definition": "[the starting surface] + CH₃SH → [the surface without its Al atom and 3 F] + AlF₂(SCH₃) + HF", "eV": {"r²SCAN+rVV10": 6.48, "HSE06-D3(BJ)": 5.93, "rev-vdW-DF2": 5.51, "RPBE": 3.99, "ωB97M-V": 6.25}, "agreement": "The 4 methods with dispersion agree on the sign, and span 0.97 eV, or 15% of r²SCAN+rVV10's value. RPBE, without dispersion, has the same sign as r²SCAN+rVV10."}, {"quantity": "energy of the vacancy's healing", "definition": "[the surface without its Al atom and 3 F] → [the surface without its Al atom and 3 F, with its other metal atoms free to change sites]", "eV": {"r²SCAN+rVV10": -0.78, "HSE06-D3(BJ)": -0.61, "rev-vdW-DF2": -0.77, "RPBE": -0.86, "ωB97M-V": -0.8}, "agreement": "The 4 methods with dispersion agree on the sign, and span 0.19 eV, or 24% of r²SCAN+rVV10's value. RPBE, without dispersion, has the same sign as r²SCAN+rVV10."}, {"quantity": "energy of the whole removal from the bulk crystal", "definition": "[one Al atom's share of the bulk crystal] + CH₃SH → AlF₂(SCH₃) + HF", "eV": {"r²SCAN+rVV10": 4.15, "HSE06-D3(BJ)": 3.77, "rev-vdW-DF2": 3.53, "RPBE": 2.49, "ωB97M-V": 3.98}, "agreement": "The 4 methods with dispersion agree on the sign, and span 0.62 eV, or 15% of r²SCAN+rVV10's value. RPBE, without dispersion, has the same sign as r²SCAN+rVV10."}], "notes": ["The energies of leaving and removal are to the vacancy at the atom's own site. Adding the energy of healing gives them once its neighbours have moved."], "states": {"about": "All of these are r²SCAN+rVV10's, unless a key names another method. An atom's number is its place in the cell, and a bonded neighbour is any atom within about 1.3 times the sum of the covalent radii. A slab's gap and edges are those of the whole thin slab at its k-points, surface states and underside included, so they aren't the material's own. Where a molecule has no bound empty level, its LUMO is a state of its box. The dipole is the whole cell's, and is positive where its positive end is on top. Numbers differ from state to state. Positions are those of the reacting atom, its ligands and their bonded neighbours, or of the atoms around a vacancy, with the vacuum along +z.", "each": [{"state": "the starting surface", "formula": "Al₄₈F₁₄₄", "bonded_neighbours_Å": {"Al18": "F178 1.66, F65 1.84, F117 1.84, F105 1.85, F104 1.86, F61 1.90"}, "bonds_that_tie_it_to_the_surface_Å": {"Al18": [1.84, 1.84, 1.85, 1.86, 1.9]}, "bader_charges_e": {"Al18": 2.66}, "gap_eV": {"r²SCAN+rVV10": 6.76, "HSE06-D3(BJ)": 8.2}, "band_edges_from_the_vacuum_eV": {"r²SCAN+rVV10": {"highest_filled": -10.18, "lowest_empty": -3.42}, "HSE06-D3(BJ)": {"highest_filled": -11.37, "lowest_empty": -3.17}}, "dipole_e_Å": 0.0, "positions_Å": "Al18 10.82 0.39 14.92; F61 11.07 0.01 13.07; F65 12.62 0.09 15.10; F104 11.20 2.14 14.41; F105 9.06 0.62 14.42; F117 10.52 -1.41 15.13; F178 10.53 0.81 16.50"}, {"state": "the surface with 1 SCH₃ on its Al atom and 1 F fewer", "formula": "Al₄₈CH₃SF₁₄₃", "other_starts_relaxed_by_dft_lie_higher_by_eV": [0.0, 0.21, 0.21], "bonded_neighbours_Å": {"Al18": "F65 1.82, F104 1.82, F177 1.84, F61 1.87, F117 1.89, S192 2.39"}, "bonds_that_tie_it_to_the_surface_Å": {"Al18": [1.82, 1.82, 1.84, 1.87, 1.89]}, "ligands'_bonds_to_metal_atoms_Å": ["SCH₃: S192–Al16 2.50, S192–Al18 2.39"], "rise_from_its_starting_place_Å": -0.12, "bader_charges_e": {"Al18": 2.61, "S192": -0.81, "sum over the ligands": -0.7}, "gap_eV": {"r²SCAN+rVV10": 4.74, "HSE06-D3(BJ)": 5.59}, "band_edges_from_the_vacuum_eV": {"r²SCAN+rVV10": {"highest_filled": -7.65, "lowest_empty": -2.91}, "HSE06-D3(BJ)": {"highest_filled": -8.26, "lowest_empty": -2.67}}, "dipole_e_Å": 0.61, "positions_Å": "Al16 10.98 3.69 14.68; Al18 10.91 0.50 14.79; F61 11.00 -0.14 13.04; F65 12.66 0.06 15.02; F104 11.27 2.04 13.90; F117 10.58 -1.31 15.23; F177 9.08 0.64 14.65; S192 11.18 2.07 16.57; C193 9.73 2.19 17.67; H194 9.67 1.27 18.25; H195 8.81 2.36 17.12; H196 9.90 3.03 18.34"}, {"state": "CH₃SH", "formula": "CH₄S", "bonded_neighbours_Å": {"H1": "S2 1.34"}, "bader_charges_e": {"H1": -0.06, "S2": 0.02}}, {"state": "HF", "formula": "HF", "bonded_neighbours_Å": {"H1": "F2 0.92"}, "bader_charges_e": {"H1": 0.72, "F2": -0.72}}, {"state": "the surface without its Al atom and 3 F", "formula": "Al₄₇F₁₄₁", "other_starts_relaxed_by_dft_lie_higher_by_eV": [0.15, 0.2, 0.44], "bonded_neighbours_Å": {"F102": "Al17 1.64", "F60": "Al3 1.68", "F101": "Al16 1.64", "F114": "Al28 1.64", "F64": "Al46 1.64", "Al28": "F114 1.64, F96 1.77, F78 1.77, F134 1.78, F180 1.89", "Al16": "F101 1.64, F174 1.75, F99 1.76, F98 1.80, F100 1.91", "Al35": "F90 1.72, F100 1.73, F103 1.73, F145 1.81, F176 1.81"}, "gap_eV": {"r²SCAN+rVV10": 6.41, "HSE06-D3(BJ)": 7.8}, "dipole_e_Å": 0.45, "positions_Å": "Al16 10.98 3.91 14.67; Al28 10.68 -3.07 14.68; Al35 7.49 3.81 14.68; F60 11.13 -0.07 12.99; F64 13.54 -0.17 16.00; F101 11.34 2.49 15.40; F102 8.86 0.47 15.27; F114 10.93 -2.30 16.10"}, {"state": "AlF₂(SCH₃)", "formula": "AlCH₃SF₂", "bonded_neighbours_Å": {"Al1": "F3 1.64, F2 1.64, S4 2.14"}, "bader_charges_e": {"Al1": 2.49, "F2": -0.88, "F3": -0.88, "S4": -0.81}, "homo_lumo_gap_eV": {"r²SCAN+rVV10": 5.18, "HSE06-D3(BJ)": 5.7}, "positions_Å": "Al1 7.18 7.48 7.92; F2 7.87 7.62 6.44; F3 6.06 6.31 8.16; S4 7.73 8.81 9.51; C5 9.02 9.82 8.66; H6 8.69 10.13 7.67; H7 9.95 9.26 8.59; H8 9.17 10.70 9.28"}, {"state": "AlF₃", "formula": "AlF₃", "bonded_neighbours_Å": {"Al1": "F4 1.63, F3 1.63, F2 1.63"}, "bader_charges_e": {"Al1": 2.6, "F4": -0.87}}, {"state": "the surface without its Al atom and 3 F, with its other metal atoms free to change sites", "formula": "Al₄₇F₁₄₁", "other_starts_relaxed_by_dft_lie_higher_by_eV": [0.31, 0.48, 0.61, 0.78, 0.84], "bonded_neighbours_Å": {"F64": "Al46 1.63", "Al46": "F64 1.63, F144 1.77, F167 1.80, F103 1.81, F60 1.89", "F103": "Al16 1.78, Al46 1.81", "F60": "Al3 1.78, Al46 1.89", "F115": "Al28 1.64", "Al47": "F173 1.66, F157 1.76, F78 1.77, F164 1.79, F169 1.84", "Al17": "F149 1.77, F105 1.78, F104 1.82, F143 1.90, F136 1.93, F150 1.97", "Al34": "F177 1.63, F175 1.81, F162 1.82, F180 1.83, F149 1.84"}, "gap_eV": {"r²SCAN+rVV10": 6.68, "HSE06-D3(BJ)": 8.1}, "dipole_e_Å": 0.27}]}, "run_times": ["r²SCAN+rVV10 relaxation in our DFT code, with the learned potential PET-MAD choosing the steps, 15 runs (188 to 196 atoms): 61 to 259 s each on 16 vCPUs (AMD EPYC, AMD EPYC 9755, Intel Xeon).", "r²SCAN+rVV10 single point in our DFT code, with a search for lower electronic states, 15 runs (188 to 196 atoms): 74 to 393 s each on 16 vCPUs (AMD EPYC, AMD EPYC 9755, Intel Xeon, Intel Xeon Platinum 8488C).", "search for low forms with the learned potential PET-MAD and D3(BJ), 5 runs (188 to 196 atoms): 3,061 to 5,615 s each on 16 vCPUs (AMD EPYC).", "search for low forms with the learned potential PET-MAD and D3(BJ) (192 atoms): 3,108 s on 32 vCPUs (Intel Xeon).", "rev-vdW-DF2 single point in our DFT code, with a search for lower electronic states, 4 runs (188 to 196 atoms): 55 to 153 s each on 16 vCPUs (AMD EPYC, AMD EPYC 9755, Intel Xeon).", "RPBE single point in our DFT code, with a search for lower electronic states, 4 runs (188 to 196 atoms): 40 to 361 s each on 16 vCPUs (AMD EPYC, AMD EPYC 9755, Intel Xeon).", "HSE06-D3(BJ) single point in our DFT code, with a search for lower electronic states (192 atoms): 16 s on one H200.", "ωB97M-V single point in our DFT code, with a search for lower electronic states (192 atoms): 45 s on one H200.", "HSE06-D3(BJ) single point in our DFT code, with a search for lower electronic states, 3 runs (188 to 196 atoms): 20 to 25 s each on one H100.", "ωB97M-V single point in our DFT code, with a search for lower electronic states, 3 runs (188 to 196 atoms): 45 to 55 s each on one H100.", "search for a molecule's low forms with the learned potential OrbMol-v2, 4 runs (2 to 8 atoms): 11 to 26 s each on 8 vCPUs (AMD EPYC).", "r²SCAN+rVV10 relaxation of a molecule in our DFT code, with the learned potential OrbMol-v2 choosing the steps, 4 runs (2 to 8 atoms): 12 to 30 s each on 16 vCPUs (AMD EPYC).", "r²SCAN+rVV10 single point of a molecule in our DFT code, with a search for lower electronic states, 4 runs (2 to 8 atoms): 29 to 41 s each on 8 vCPUs (AMD EPYC).", "rev-vdW-DF2 single point of a molecule in our DFT code, with a search for lower electronic states, 4 runs (2 to 8 atoms): 18 to 44 s each on 8 vCPUs (AMD EPYC).", "RPBE single point of a molecule in our DFT code, with a search for lower electronic states, 4 runs (2 to 8 atoms): 9 to 27 s each on 8 vCPUs (AMD EPYC).", "HSE06-D3(BJ) single point of a molecule in our DFT code, with a search for lower electronic states, 4 runs (2 to 8 atoms): 19 to 56 s each on 8 vCPUs (AMD EPYC).", "ωB97M-V single point of a molecule in our DFT code, with a search for lower electronic states, 3 runs (2 to 6 atoms): 63 to 85 s each on 8 vCPUs (AMD EPYC).", "a run of our DFT code that needed more memory (8 atoms): 38 s on 8 vCPUs (AMD EPYC).", "ωB97M-V single point of a molecule in our DFT code, with a search for lower electronic states (8 atoms): 141 s on 16 vCPUs (AMD EPYC).", "r²SCAN+rVV10 single point of the bulk crystal in our DFT code, with a search for lower electronic states (8 atoms): 4 s on 16 vCPUs (AMD EPYC).", "rev-vdW-DF2 single point of the bulk crystal in our DFT code, with a search for lower electronic states (8 atoms): 4 s on 16 vCPUs (AMD EPYC).", "RPBE single point of the bulk crystal in our DFT code, with a search for lower electronic states (8 atoms): 3 s on 16 vCPUs (AMD EPYC).", "HSE06-D3(BJ) single point of the bulk crystal in our DFT code, with a search for lower electronic states (8 atoms): 42 s on 16 vCPUs (AMD EPYC).", "ωB97M-V single point of the bulk crystal in our DFT code, with a search for lower electronic states (8 atoms): 23 s on one H200."]}